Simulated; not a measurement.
{"formula": "SeS2", "space_group": "C2", "property": "refractive index and optical absorption", "method": {"name": "r²SCAN+rVV10 by independent particles, moved to HSE06's gap, without excitons, local fields, phonons or spin–orbit coupling", "program": "dft", "known_error": "In our tests on 54 crystals with direct gaps over 1.2 eV, it missed the refractive index measured below the gap by 3% on average, while Abbe numbers were about a quarter too high, and absorption near the edge was often only half the measured."}, "notes": ["Local fields would lower the index and the absorption most for light polarised perpendicular to its chains.", "The onsets share the error of HSE06's gap. In our tests on 150 semiconductors to which it gave 1 to 4 eV, HSE06 missed the measured gap by 0.3 eV on average, and was up to about 1 eV too narrow in ionic ones.", "Coordinates of k are in the reciprocal axes of the conventional cell.", "The remaining notes are on the crystal's structure and ground state.", "Another structure of this formula, one from Alexandria in space group P1, lies 19 meV per atom below the crystal.", "The gap in r²SCAN+rVV10 is typically 20 to 30% too narrow, by our tests."], "caution": "Some of these results are doubtful; see the notes after them.", "values": {"refractive_index_at_long_wavelengths": 2.45, "electronic_permittivity": 5.99, "refractive_index_at_589_nm": 2.75, "refractive_index_at_589_nm_by_polarisation": {"nearly perpendicular to the bc plane": 2.28, "along b": 2.45, "at 5° from c": 3.39}, "birefringence_at_long_wavelengths": 0.807, "birefringence_at_589_nm": 1.109, "abbe_number": null, "onset_of_direct_absorption_at_1_per_μm_eV": 2.31, "onset_above_band_gap_eV": 0.12, "onset_of_direct_absorption_at_10_per_μm_eV": 2.67, "direct_absorption_at_589_nm_per_μm": 0, "efficiency_of_an_ideal_solar_cell_0.5_μm_thick_by_direct_absorption_percent": 14.9}, "structure": {"cell": {"a": 5.325, "b": 7.829, "c": 4.545, "beta": 121.3}, "sites": [["Se", "2a", 0, 0, 0], ["S", "4c", 0.1609, 0.8219, 0.4402]], "relaxed_in": "r²SCAN+rVV10", "starting_structure": "a calculated one from the Alexandria database"}, "ground_state": {"method": "r²SCAN+rVV10", "program": "dft", "energy_above_hull_meV_per_atom": 65, "magnetic_order": "none"}, "notes_on_the_results": {"notes": ["Every transition is moved up by 0.68 eV, which makes the least direct gap 2.31 eV, as in HSE06. The band gap in HSE06 is 2.19 eV, and without phonons nothing is absorbed between the two.", "The transition across r²SCAN+rVV10's least direct gap, at a point near k = (0.38, 0.01, −0.63), is weak: its Kane energy 2|p|²/m is 0.74 eV, as a mean over polarisations. The first transition at that point whose mean Kane energy is 1 eV or more lies 0.96 eV higher.", "Some polarisation reaches 1 per μm at 2.31 eV, and at 2.45 eV all of them do, a spread of 0.14 eV. The first polarisation lies at 58° from a and the last at 26° from c, 89° apart.", "Up to 9 eV, the mean ε₂, smoothed, has peaks of 5.4 at 3.6 eV and 5.5 at 4.9 eV.", "The mean index rises by 0.4074 from 656 to 486 nm, for an Abbe number of 4.3, which doesn't count, since the crystal absorbs at or near those wavelengths.", "Sunlight (AM1.5G) offers 10.8 mA/cm² above the band gap of 2.19 eV, of which a film 500 nm thick on a mirror, with no reflection at its front, absorbs 8.6 by direct transitions. With only the radiative loss of a perfect absorber with that gap, a film's efficiency would be 14.9%.", "Spin–orbit coupling, which is left out, narrows the band gap by 0.07 eV, and may move the onsets by as much."]}, "run_times": {"this_property": ["HSE06 single point with band energies (3 atoms, 6×6×6 k-mesh, bands at 5 k-points): 15 s on 16 vCPUs (AMD EPYC).", "r²SCAN+rVV10 single point with independent-particle optics, 2 runs (3 atoms, 6×6×6 k-mesh): 10 s (1 k-point for the optics, 7 empty bands) and 47 s (16 empty bands) on 4 vCPUs (AMD EPYC).", "Together these used 7.8 vCPU-minutes."]}}